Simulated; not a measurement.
{"formula": "SrZnGaAl2", "space_group": "Imm2", "property": "plasma frequency and Fermi velocity", "method": {"name": "r²SCAN", "program": "The DFT code and BoltzTraP2 26.3.1", "known_error": "In our tests on 28 metals, its plasma frequencies missed the measured ones by 13% in the median and were mostly too high, most of all in the magnets Fe and FeSn, at 1.7 and 2.6 times the measured."}, "notes": ["BoltzTraP2 interpolated the bands from 322 irreducible k-points. The sums over the Fermi surface are at 300 K, without spin–orbit coupling. The plasma frequency is Drude's, unscreened. All electrons are taken to have one mean free path λ, which isn't calculated. Correlations that make electrons heavier are left out."], "values": {"plasma_frequency_eV": 4.72, "rms_fermi_velocity_1e5_m_per_s": 8.67, "resistivity_times_mean_free_path_1e-16_ohm_m2": 20.7, "lowest_plasma_frequency_eV": 3.12, "highest_plasma_frequency_eV": 5.36, "resistivity_times_mean_free_path_along_best_axis_1e-16_ohm_m2": 16.8, "resistivity_times_mean_free_path_along_worst_axis_1e-16_ohm_m2": 38.2}, "structure": {"cell": {"a": 4.287, "b": 4.337, "c": 11.235}, "sites": [["Sr", "2a", 0, 0, 0], ["Zn", "2b", 0, 0.5, 0.2533], ["Ga", "2a", 0, 0, 0.3883], ["Al", "2a", 0, 0, 0.6181], ["Al", "2b", 0, 0.5, 0.7552]], "relaxed_in": "r²SCAN", "starting_structure": "a calculated one from the Alexandria database"}, "ground_state": {"method": "r²SCAN", "program": "dft", "energy_above_hull_meV_per_atom": 48, "magnetic_order": "none"}, "notes_on_the_results": {"notes": ["The plasma frequency is 5.36 eV along a, 5.31 along b and 3.12 along c, with a root mean square of 4.72. On their own k-mesh, these sums have 0.24 states per eV and atom at the Fermi level.", "The resistivity times λ is 16.8 × 10⁻¹⁶ Ω m² along a, 16.9 along b and 38.2 along c, with a harmonic mean of 20.7.", "The remaining notes are on the crystal's structure and ground state.", "The crystal lies 48 meV per atom above another structure of this formula, one from OQMD in space group I4mm."]}, "run_times": {"this_property": ["r²SCAN single point with band energies, 3 runs (5 atoms, 480 k-points): from 13 s (bands at 152 k-points) to 20 s (bands at 320 k-points) on 4 vCPUs (AMD EPYC), summing to 48 s.", "BoltzTraP2, band interpolation and Boltzmann transport, 2 runs (5 atoms, 3 bands): 10 s (152 irreducible k-points) and 10 s (322 irreducible k-points) on 4 vCPUs (AMD EPYC).", "Together these used 4.5 vCPU-minutes."]}}